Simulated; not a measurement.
{"material": "amorphous SiO₂/largely crystalline HfO₂ with an oxide layer of 50% W and 50% Zr, at 10.9×10¹⁴ cations/cm²", "family": "thinner and thicker dipole layers between amorphous silica and largely crystalline hafnia", "design": {"dopant": "Zr", "codopant": "W", "share": 50, "cations": 12}, "added_cations_1e14_per_cm2": {"W": 5.44, "Zr": 5.44}, "method": "Learned potentials made this structure. NEP89 quenched the two films, and PET-MAD relaxed them, and then, with every mass set to 25 u, melted the middle of the stack at 5000 K, held it at 3200 K for 4.5 ps, cooled it to 1400 K in 9 ps and then to 100 K, and relaxed it. r²SCAN at 500 eV (PAW, Γ point, dipole correction) then relaxed it for up to 12 steps, towards 0.12 eV/Å. Atoms tagged 0 stayed where the potentials put them, and those tagged 2 moved as one body. The undoped stacks' and crystalline oxides' values were calculated beforehand in the DFT code, with the same PAW files. A threshold shift is the vacuum step of a blank, which is the same stack with a layer of HfO₂, less this stack's. The blank's layer has as many cations as this one. What HSE06 adds to the blank is taken from a blank with eight. No cell was tested for whether bonds still join the silica to the hafnia.", "check_against_measurements": "At this dose the method failed its check. With La, Al and Y, mean shifts from the blank were 0.37 V off, where predicting no shift gives 0.29, though the three came out in the measured order. From the stack with no layer, which wasn't the check's zero, they were 0.20 V off. The measured values were interpolated or scaled from other doses, and the other elements and quantities are unchecked at this one. No measured shift was compared for W. No measured shift was compared for Zr.", "limits": "There is no silicon channel, gate metal or fixed charge, and the layer was put at the interface by hand. The potentials have no explicit long-range electrostatics. PET-MAD's energies favour large dipoles more than r²SCAN's do, so it probably exaggerates differences between layers. The slab's free faces can set its gap. The melt's height is fixed by an assumed volume for each oxide, which the added thickness mostly repeats.", "note": "This is one small glass. Its step scatters from glass to glass by 0.6 to 1.2 V, depending on the layer, so only the mean of many is a prediction. A state's shares are as the DFT code divides it among the atoms, and another division would give other shares.", "zero_of_the_shifts": "The blank only adds HfO₂ to HfO₂, which should shift nothing, yet its vacuum step lies 0.41 ± 0.05 V from that of the stack with no layer, for an unknown cause. So the zero of these shifts is unsure by about that much, and those from the blank were mostly more negative than the measured ones. This layer's mean shift is negative from the blank and positive from the stack with no layer, so the calculation doesn't show which way it moves a threshold.", "threshold_shift_of_all_cells_V": {"mean": -0.16, "standard_error": 0.068, "cells": 128, "mean_from_the_stack_with_no_layer": 0.25}, "r2SCAN": {"vacuum_step_hafnia_less_silica_eV": -1.233, "slab_gap_eV": 3.189, "highest_filled_state_shares": {"O": 0.95, "Si": 0.0, "Hf": 0.05, "Zr": 0.0, "W": 0.0}, "lowest_empty_state_shares": {"O": 0.35, "Si": 0.0, "Hf": 0.02, "Zr": 0.12, "W": 0.51}, "threshold_shift_V": 1.139, "largest_force_left_eV_per_angstrom": 0.582, "dopants": {"W": {"effective_coordination_number": 4.55, "oxygen_bond_angstrom": 1.829, "share_of_its_oxygens_on_Si": 0.07, "share_of_its_oxygens_on_Hf": 0.31}, "Zr": {"effective_coordination_number": 5.53, "oxygen_bond_angstrom": 2.093, "share_of_its_oxygens_on_Si": 0.0, "share_of_its_oxygens_on_Hf": 0.36}}, "Si_O_Si_bridges": 47, "oxygens_on_one_Si": 2, "O_O_bonds": 0}, "HSE06_on_that_structure": {"vacuum_step_hafnia_less_silica_eV": -1.297, "slab_gap_eV": 4.283}, "structure_from_the_learned_potentials": {"cell_angstrom": [10.5, 10.5, 32.0], "elements": "O O O O Si O O Si O O O Si O O Si O O Si O O O O O O O O O O Si O Si O Si O O Si O Si O O O O Si O Si O O Si O O Si Si Si O O Si O O O O O Si Si O Si Si O Si Si Si O O O O O O O O O O O Hf Hf O Hf Hf O O O O O O O O O O O O O Hf O Hf O Hf O O O Hf O O O O Hf O O O O O Hf O Hf O Hf Hf Hf Hf Hf Hf Hf Hf O O O Hf Hf O O Hf O O O Hf O Hf O Zr O O O O O W O O O O O O O O O O W O W O O O O O Zr O O O O O W W Zr Zr O W Zr Zr O O", "tags": "101111010100111100110011010010011000100010010101010101110000000101001001112111112221212111222121222222121211122211112212112111112122122222221112111111111111111111111111111111111111111111", "positions_angstrom": [[0.932, 1.94, 9.989], [8.316, 8.392, 5.609], [4.844, 3.949, 11.878], [1.423, 0.526, 12.131], [1.153, 2.047, 11.586], [6.178, 1.01, 13.203], [6.318, 6.711, 5.431], [3.918, 2.608, 11.781], [1.421, 1.264, 5.685], [6.539, 0.543, 10.499], [6.534, 1.057, 6.11], [5.37, 5.598, 6.122], [4.581, 9.344, 10.47], [4.409, 5.059, 9.66], [8.774, 8.854, 11.624], [10.385, 2.7, 12.324], [9.181, 1.003, 5.751], [1.27, 0.757, 8.982], [8.208, 10.18, 12.34], [7.881, 2.316, 11.824], [0.269, 9.429, 5.885], [5.67, 9.144, 5.917], [8.228, 7.475, 12.304], [3.271, 7.406, 9.33], [2.613, 5.385, 7.726], [6.652, 5.674, 11.08], [7.86, 4.992, 8.287], [8.038, 2.604, 7.467], [5.074, 5.369, 11.102], [3.978, 0.631, 5.886], [2.709, 4.539, 6.341], [9.109, 6.191, 10.218], [3.693, 8.02, 10.788], [3.137, 3.019, 6.639], [5.168, 0.045, 8.183], [8.206, 8.943, 8.51], [1.319, 9.864, 9.787], [0.126, 0.5, 6.268], [1.202, 4.577, 5.749], [2.591, 0.856, 8.055], [2.383, 3.075, 11.674], [9.595, 8.329, 7.931], [6.825, 8.054, 6.192], [4.402, 6.787, 11.604], [2.78, 1.459, 6.554], [4.23, 1.527, 10.555], [8.992, 4.563, 5.947], [8.152, 6.053, 11.538], [10.44, 6.802, 5.957], [9.669, 9.312, 18.013], [10.389, 5.257, 6.43], [1.263, 9.576, 11.386], [3.793, 6.082, 8.566], [10.374, 8.873, 11.774], [9.331, 3.652, 10.091], [7.188, 0.875, 11.953], [3.939, 5.173, 5.454], [8.042, 10.459, 7.944], [7.034, 8.044, 7.821], [0.086, 0.824, 7.88], [4.993, 6.322, 7.523], [9.786, 8.22, 6.316], [7.77, 4.099, 6.937], [8.242, 8.89, 10.098], [9.235, 4.966, 9.156], [5.081, 0.262, 9.845], [6.305, 4.276, 6.279], [5.329, 0.082, 6.56], [9.07, 3.371, 11.672], [7.97, 1.132, 6.832], [10.423, 5.112, 8.064], [2.449, 8.527, 11.695], [8.617, 3.929, 16.361], [9.974, 3.864, 22.938], [5.897, 7.033, 26.515], [10.072, 6.962, 22.846], [7.348, 3.531, 22.779], [7.4, 0.221, 22.73], [2.512, 1.588, 20.939], [4.501, 0.246, 19.109], [8.66, 1.781, 24.753], [1.94, 8.778, 26.141], [4.526, 0.029, 25.042], [3.597, 1.733, 16.177], [9.773, 3.531, 25.042], [6.175, 5.213, 22.416], [5.938, 5.276, 24.559], [2.129, 10.276, 17.825], [7.219, 6.957, 22.691], [2.498, 5.264, 20.884], [8.339, 7.027, 26.568], [3.087, 0.029, 26.566], [3.411, 5.28, 24.754], [0.42, 2.166, 17.284], [0.646, 7.031, 26.513], [6.422, 5.443, 17.783], [5.897, 3.529, 26.517], [0.689, 8.777, 24.556], [3.087, 3.529, 26.569], [1.939, 5.279, 26.141], [8.338, 0.028, 26.566], [7.192, 8.778, 26.143], [5.1, 8.709, 21.093], [1.94, 1.777, 26.142], [2.095, 7.155, 22.433], [0.688, 5.28, 24.555], [10.159, 10.496, 22.982], [0.867, 8.765, 22.25], [4.656, 6.649, 22.697], [3.41, 1.78, 24.753], [8.662, 8.778, 24.752], [8.659, 5.28, 24.751], [8.752, 6.913, 21.224], [0.063, 7.518, 20.251], [5.1, 4.774, 20.569], [0.251, 9.994, 20.604], [8.338, 3.53, 26.569], [5.938, 1.771, 24.56], [3.632, 7.025, 20.984], [0.687, 1.77, 24.557], [1.001, 9.127, 18.934], [4.863, 0.071, 22.898], [7.19, 1.777, 26.144], [6.489, 8.873, 22.542], [3.774, 10.426, 21.139], [1.035, 5.294, 22.458], [1.132, 1.542, 22.47], [8.841, 3.578, 21.297], [4.525, 3.53, 25.046], [6.229, 1.858, 22.523], [3.087, 7.028, 26.567], [5.938, 8.777, 24.559], [7.886, 10.292, 19.638], [9.776, 0.03, 25.04], [7.19, 5.279, 26.144], [3.41, 8.779, 24.752], [0.647, 3.531, 26.511], [4.525, 7.031, 25.043], [5.898, 0.03, 26.515], [0.646, 0.029, 26.513], [2.215, 10.246, 22.596], [8.922, 0.285, 21.294], [1.507, 3.946, 15.53], [9.776, 7.03, 25.04], [1.409, 7.225, 18.18], [4.04, 10.272, 17.21], [9.873, 6.088, 15.334], [7.59, 1.934, 20.825], [6.011, 2.885, 15.256], [3.864, 1.958, 13.287], [10.29, 5.158, 20.736], [5.094, 1.578, 14.654], [7.685, 7.653, 19.425], [2.569, 8.756, 20.425], [4.095, 8.392, 16.768], [6.389, 9.885, 17.787], [3.982, 4.524, 16.96], [8.404, 8.818, 21.666], [1.21, 4.53, 18.287], [1.996, 3.445, 22.618], [10.151, 1.958, 21.199], [8.688, 4.778, 12.405], [7.894, 8.902, 18.192], [1.099, 5.509, 13.166], [5.019, 4.594, 18.627], [9.376, 6.017, 18.088], [3.488, 3.329, 19.007], [4.753, 3.516, 22.86], [5.072, 1.715, 20.891], [2.54, 6.515, 15.385], [3.466, 3.39, 21.151], [9.093, 3.445, 19.134], [4.192, 6.335, 18.827], [6.043, 6.226, 15.374], [5.33, 0.037, 15.522], [7.672, 5.23, 20.934], [9.219, 2.728, 17.542], [1.056, 5.576, 14.864], [2.399, 3.068, 17.196], [7.807, 5.911, 16.241], [7.83, 7.86, 16.686], [0.372, 5.95, 18.965], [4.355, 6.54, 16.408], [6.384, 1.148, 19.173], [6.05, 3.04, 18.561], [8.052, 1.416, 17.569]]}, "structure_after_r2SCAN": {"cell_angstrom": [10.5, 10.5, 32.0], "elements": "O O O O Si O O Si O O O Si O O Si O O Si O O O O O O O O O O Si O Si O Si O O Si O Si O O O O Si O Si O O Si O O Si Si Si O O Si O O O O O Si Si O Si Si O Si Si Si O O O O O O O O O O O Hf Hf O Hf Hf O O O O O O O O O O O O O Hf O Hf O Hf O O O Hf O O O O Hf O O O O O Hf O Hf O Hf Hf Hf Hf Hf Hf Hf Hf O O O Hf Hf O O Hf O O O Hf O Hf O Zr O O O O O W O O O O O O O O O O W O W O O O O O Zr O O O O O W W Zr Zr O W Zr Zr O O", "tags": "101111010100111100110011010010011000100010010101010101110000000101001001112111112221212111222121222222121211122211112212112111112122122222221112111111111111111111111111111111111111111111", "positions_angstrom": [[0.982, 1.931, 10.011], [8.316, 8.392, 5.609], [4.865, 3.953, 11.878], [1.39, 0.437, 12.148], [1.194, 1.97, 11.614], [6.186, 0.61, 12.86], [6.318, 6.711, 5.431], [4.039, 2.546, 11.828], [1.421, 1.264, 5.685], [6.716, 0.539, 10.298], [6.534, 1.057, 6.11], [5.37, 5.598, 6.122], [4.735, 9.319, 10.47], [4.429, 5.058, 9.652], [8.881, 8.782, 11.572], [10.425, 2.666, 12.312], [9.181, 1.003, 5.751], [1.27, 0.757, 8.982], [8.472, 10.217, 12.175], [7.904, 2.294, 11.838], [0.269, 9.429, 5.885], [5.67, 9.144, 5.917], [8.27, 7.461, 12.308], [3.321, 7.417, 9.341], [2.613, 5.385, 7.726], [6.71, 5.609, 11.078], [7.86, 4.992, 8.287], [8.038, 2.604, 7.467], [5.123, 5.349, 11.081], [3.978, 0.631, 5.886], [2.709, 4.539, 6.341], [9.135, 6.173, 10.234], [3.805, 8.024, 10.781], [3.137, 3.019, 6.639], [5.168, 0.045, 8.183], [8.206, 8.943, 8.51], [1.342, 9.856, 9.773], [0.126, 0.5, 6.268], [1.202, 4.577, 5.749], [2.591, 0.856, 8.055], [2.48, 2.898, 11.774], [9.595, 8.329, 7.931], [6.825, 8.054, 6.192], [4.502, 6.786, 11.596], [2.78, 1.459, 6.554], [4.37, 1.49, 10.589], [8.992, 4.563, 5.947], [8.19, 6.022, 11.562], [10.44, 6.802, 5.957], [10.234, 8.884, 17.677], [10.389, 5.257, 6.43], [1.317, 9.509, 11.357], [3.793, 6.082, 8.566], [10.48, 8.688, 11.695], [9.334, 3.638, 10.082], [7.336, 0.798, 11.777], [3.939, 5.173, 5.454], [8.042, 10.459, 7.944], [7.034, 8.044, 7.821], [0.086, 0.824, 7.88], [4.993, 6.322, 7.523], [9.786, 8.22, 6.316], [7.77, 4.099, 6.937], [8.258, 8.808, 10.086], [9.235, 4.966, 9.156], [5.19, 0.245, 9.827], [6.305, 4.276, 6.279], [5.329, 0.082, 6.56], [9.108, 3.344, 11.666], [7.97, 1.132, 6.832], [10.423, 5.112, 8.064], [2.571, 8.553, 11.685], [9.28, 3.574, 15.957], [10.616, 3.386, 22.582], [6.517, 6.607, 26.171], [10.646, 6.551, 22.49], [7.976, 3.113, 22.437], [8.006, -0.183, 22.377], [3.1, 1.205, 20.567], [5.082, -0.19, 18.746], [9.28, 1.356, 24.408], [2.56, 8.353, 25.797], [5.146, -0.396, 24.698], [4.132, 1.308, 16.041], [10.394, 3.106, 24.698], [6.794, 4.774, 22.068], [6.558, 4.85, 24.215], [2.788, 9.491, 17.372], [7.804, 6.551, 22.336], [3.14, 4.848, 20.627], [8.959, 6.602, 26.223], [3.707, -0.397, 26.222], [4.031, 4.854, 24.409], [1.049, 1.763, 16.875], [1.266, 6.606, 26.169], [6.804, 5.186, 17.149], [6.517, 3.103, 26.172], [1.309, 8.352, 24.212], [3.708, 3.103, 26.225], [2.559, 4.853, 25.797], [8.958, -0.397, 26.221], [7.812, 8.352, 25.798], [5.659, 8.308, 20.768], [2.56, 1.351, 25.797], [2.659, 6.752, 22.153], [1.308, 4.854, 24.211], [10.744, 10.083, 22.618], [1.487, 8.401, 21.942], [5.276, 6.243, 22.402], [4.03, 1.355, 24.408], [9.282, 8.353, 24.408], [9.279, 4.854, 24.407], [9.331, 6.525, 20.896], [0.622, 7.059, 19.859], [5.829, 4.152, 20.276], [0.803, 9.53, 20.247], [8.958, 3.105, 26.225], [6.558, 1.345, 24.215], [4.21, 6.669, 20.749], [1.307, 1.345, 24.213], [1.56, 8.606, 18.594], [5.47, -0.332, 22.541], [7.81, 1.352, 25.799], [7.068, 8.473, 22.199], [4.366, 10.042, 20.778], [1.654, 4.866, 22.13], [1.714, 1.18, 22.115], [9.446, 3.155, 20.941], [5.145, 3.105, 24.701], [6.832, 1.448, 22.168], [3.708, 6.603, 26.222], [6.558, 8.351, 24.215], [8.417, 9.926, 19.239], [10.396, -0.396, 24.696], [7.81, 4.853, 25.799], [4.03, 8.354, 24.408], [1.267, 3.105, 26.167], [5.146, 6.605, 24.698], [6.518, -0.395, 26.171], [1.266, -0.396, 26.169], [2.813, 9.886, 22.254], [9.495, -0.132, 20.907], [2.144, 3.693, 15.158], [10.396, 6.604, 24.696], [1.957, 6.707, 17.814], [4.706, 9.505, 16.916], [10.616, 5.89, 15.058], [8.178, 1.543, 20.454], [6.612, 2.12, 15.113], [4.135, 1.95, 13.344], [10.911, 4.72, 20.405], [5.368, 1.109, 14.496], [8.227, 7.277, 19.02], [3.115, 8.356, 20.119], [5.059, 7.59, 16.618], [6.97, 9.579, 17.33], [4.499, 4.284, 16.594], [8.929, 8.417, 21.255], [1.732, 4.041, 18.0], [2.634, 3.026, 22.307], [10.744, 1.526, 20.815], [8.778, 4.756, 12.419], [8.449, 8.529, 17.804], [1.608, 5.23, 12.778], [5.604, 4.291, 18.293], [9.891, 5.577, 17.737], [4.11, 3.046, 18.628], [5.366, 3.072, 22.544], [5.666, 1.283, 20.523], [3.303, 6.219, 14.788], [4.1, 2.987, 20.824], [9.723, 3.037, 18.759], [4.888, 5.885, 18.889], [6.967, 5.749, 14.638], [5.462, -0.627, 15.019], [8.302, 4.828, 20.591], [9.852, 2.354, 17.152], [1.749, 5.326, 14.468], [2.962, 2.769, 16.852], [8.564, 5.565, 15.772], [8.404, 7.493, 16.286], [0.888, 5.484, 18.622], [5.246, 5.971, 15.644], [6.943, 0.82, 18.772], [6.7, 2.77, 18.228], [8.683, 1.054, 17.179]]}, "run_times": ["melt and quench of 2 cells with the learned potential PET-MAD, 64 runs (186 atoms): 4,592 to 6,851 s each on 4 vCPUs (AMD EPYC).", "r²SCAN relaxation, 128 runs (186 atoms): 148 to 1,033 s each on 16 vCPUs (AMD EPYC, Intel Xeon).", "HSE06 single point, 4 runs (186 atoms): 611 to 1,264 s each on 16 vCPUs (AMD EPYC, Intel Xeon)."]}